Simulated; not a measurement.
{"property": "capture of carriers at a defect's level", "host": "α-Al₂O₃", "formula": "Al2O3", "space_group": "R-3c", "defect": "Hf on a site of Al next to an interstitial H", "symbol": "Hf_Al–H_i", "level": "(+2/+1)", "method": "Every value is calculated by DFT, and not measured, in our plane-wave PAW DFT code. Each is under its method's name: the screened hybrid HSE06; DD-r²SCAN, which is r²SCAN with a share of 1/ε∞ = 0.322 of unscreened exact exchange; the middle-range hybrid HISS; or plain r²SCAN, whose gap is too narrow. The cell has 190 sites, on r²SCAN's lattice, with one mean-value k-point and smooth cutoffs centred on 510 eV (HSE06 and HISS) and 540 eV (DD-r²SCAN and r²SCAN). Each charge's start came from a search of many sites, shapes and spins in r²SCAN and HSE06, on an earlier build. HSE06 relaxed those starts. To find two states that a downhill path joins, one charge's structure is then given the other charge and relaxed. Each method relaxed both states at those spins, and followed each along the line through the minima, with closed shells kept unpolarised. Lower electronic states were searched for at both minima's structures, and not at the other points. The points take a looser SCF tolerance than the default, which moved a test's energy by under 0.2 meV. Where the carrier leaves its orbital on the defect, the difference of the two curves is extended as a straight line. Levels have Kumagai and Oba's correction (Phys. Rev. B 89, 195205), and count from that method's own band edges. The ions beyond the cell are added, as a second vibration that a point charge displaces, to the relaxation energies, Huang–Rhys factors, light, barriers and cross-sections. Cross-sections follow Alkauskas, Yan and Van de Walle (Phys. Rev. B 90, 075202), on each method's anharmonic curves. All take HSE06's electron–phonon coupling with the bands within 26 meV of the edge, uncorrected for the cell's charge, and a point charge's Sommerfeld factor at HSE06's harmonic mean mass. That analysis is by our own code. There is no spin–orbit coupling, dispersion term, vibrational entropy or narrowing of the gap by vibrations.", "lab_check": {"result": "This kind missed most of the marks that were set before it was compared with measurements. Only its levels passed. The figures are HSE06's, mostly for Si, Ge and GaN, and no gate oxide or silicon nitride was checked.", "levels": "Passed in HSE06 and DD-r²SCAN, and missed in the other two. 55 of 57 were found, and missed by 0.13 eV on average (10% of the gap), and by up to 0.67. DD-r²SCAN's missed by 0.13, HISS's by 0.18 and r²SCAN's by 0.28. Differences within a host missed by 0.14 eV, which is 90% of their mean size, though those over 0.2 eV had the right sign in 93% of pairs. The only three in oxides (Ga₂O₃ and ZnO) were all about 0.4 eV too shallow (34 to 71% of their depth). HSE06's gaps of GaN and AlN are 8% too narrow, and the other hybrids' 5 to 16% too wide. Oxides' gaps may be further off.", "relaxation_energies": "Missed. 20 were too large by 0.17 eV on average (53% of the measured mean), as an offset and not a factor, and the other hybrids' were larger still. In GaN about 0.07 eV of that comes from how the measured ones are defined. Changes within a host were good to 28%, and those over 0.1 eV had the right sign in 96% of pairs. Ten phonon energies were 37% too low, largely as they leave out the ions beyond the cell.", "light": "Missed. All 16 energies were too low, by 0.45 eV on average (17%; DD-r²SCAN's missed by 12% and HISS's by 11%) and by up to 1.3 in ZnO, though changes over 0.2 eV within a host all had the right sign. Ten widths in GaN were within 11% on average, but their order was unreliable.", "cross_sections": "Missed badly. 30 of 44 got a value. The 16 that release under three times their relaxation energy were off by a median factor of 10, and by up to 10⁵. The other 14 were off by a median factor of about 6,000, and by up to 10¹⁰ or more, nearly all too low, as were all 7 at attractive centres.", "barriers": "Missed. The cross-sections' own had a value for only 11, which missed by 0.02 eV on average, or as much as their size. Of the 16 classical barriers on the curves, 8 were under 0.1 eV, and the rest were 0.12 to 2.3 eV. So a high barrier or a small cross-section here doesn't show that the real capture is slow."}, "known_error": "A random sample, of 69 levels of 25 defects, was repeated in HSE06 in a cell about twice as large, at one k-point. In gaps over 2 eV the levels moved by 0.3% of the gap on average, the relaxation energies by 1.5% of their mean and the barriers by 5% of theirs. In narrower gaps those were 1.3%, 7% and 27%, the last mostly in a few cases. Cross-sections typically moved under twofold, but at worst by over 10⁵ (in Ge). By the later, fuller set of those repeats, about one in nine distances between the minima, and one in seven Huang–Rhys factors, moved by 10% or more. Searching 26 crossings in all coordinates changed their barriers by about 20% of their mean, and lowered 5 by over 0.1 eV. In a small cell, VASP's HSE06 repeated 172 sums of the two relaxation energies to 0.3% of their mean in the wider gaps, and to 0.5% in the narrower. In one more it ended in another electronic state, and was 55% higher. A barrier that rests on an extended curve is rough. Searching 61 defects again, with three times the random moves, found a lower state at 7 of their 183 stable charges (4%).", "definitions": "Q is the mass-weighted distance along the straight line from the higher charge's minimum (x = 0) to the lower's (x = 1). A charge's relaxation energy is its energy at the other's structure above its own minimum. Its phonon energy is from the cell's curvature along Q about that minimum, and its Huang–Rhys factor counts the phonons in its relaxation. A barrier on the curves is the least classical energy at which the two states meet, with the carrier at its band's edge. Tunnelling or a crossing off the line can make a real activation energy far lower, and a repulsive centre's field adds to it. Marcus's is (released − λ)²/4λ, for the mean relaxation energy λ, where the two are within twofold. A capture is inverted if it releases more than the final charge's relaxation energy. Light's energies are vertical ones, between the level and that band's edge. They're given where they lie in the gap and both charges keep the carrier on the defect, and don't show that it glows. A width is at half height, for a Gaussian. It takes one vibration along the line for all those in the cell, and so is narrower than they would give wherever soft and stiff ones both take part. A cross-section is for direct capture by many phonons alone, into one final structure, and is the coefficient over √(3kT/m), with the density-of-states mass. It leaves out capture through excited or hydrogen-like states, other vibrations, Auger capture and light, so a real one can be far larger. The carrier is taken to be in its band, though many oxides trap holes by themselves. A host's atom between the sites, with an empty site beside it, has sometimes just swung aside by about 1 Å, with its bonds whole. A small v is a vacancy.", "notes_with_values_in_HSE06_unless_they_name_another_method": ["Some of these results are doubtful; see the notes after them."], "band_gap_eV": {"HSE06": 8.11, "DD-r²SCAN": 10.15, "HISS": 9.45, "r²SCAN": 7.15}, "level_above_valence_band_eV": {"HSE06": 5.05, "DD-r²SCAN": 6.11, "HISS": 5.79, "r²SCAN": 4.03}, "distance_between_the_minima_u½Å": {"HSE06": 2.31, "DD-r²SCAN": 2.3, "HISS": 2.29, "r²SCAN": 2.33}, "longest_move_of_an_atom_Å": {"HSE06": 1.12, "DD-r²SCAN": 1.12, "HISS": 1.12, "r²SCAN": 1.11}, "part_of_each_relaxation_energy_from_ions_beyond_the_cell_eV": 0.39, "states": [{"charge": 2, "net_spin_μB": 0, "structure_in_HSE06": "One Hf lies on a 6-fold site of Al, with 6 O at 1.97 to 2.10 Å and 1 H at 2.51 Å. One H lies between the sites, with 1 O at 0.98 Å. Those two atoms are 2.51 Å apart.", "relaxation_energy_eV": {"HSE06": 4.63, "DD-r²SCAN": 5.1, "HISS": 5.19, "r²SCAN": 4.16}, "phonon_energy_meV": {"HSE06": 131, "DD-r²SCAN": 138, "HISS": 139, "r²SCAN": 128}, "Huang_Rhys_factor": {"HSE06": 36.0, "DD-r²SCAN": 38.0, "HISS": 38.0, "r²SCAN": 33.0}}, {"charge": 1, "net_spin_μB": 1, "structure_in_HSE06": "One Hf lies on a 6-fold site of Al, with 1 H at 1.92 Å and 6 O at 2.00 to 2.11 Å. One H lies between the sites, with 1 Al at 1.91 Å, 1 Hf at 1.92 Å and 6 O at 1.94 to 2.18 Å. Those two atoms are 1.92 Å apart.", "relaxation_energy_eV": {"HSE06": 2.2, "DD-r²SCAN": 2.24, "HISS": 2.19, "r²SCAN": 2.36}, "phonon_energy_meV": {"HSE06": 56, "DD-r²SCAN": 58, "HISS": 59, "r²SCAN": 55}, "Huang_Rhys_factor": {"HSE06": 36.0, "DD-r²SCAN": 36.0, "HISS": 34.0, "r²SCAN": 39.0}}], "electron_capture": {"reaction": "Hf_Al–H_i(+2) + e⁻ → Hf_Al–H_i(+1)", "centre": "attractive", "energy_released_eV": {"HSE06": 3.07, "DD-r²SCAN": 4.04, "HISS": 3.65, "r²SCAN": 3.12}, "barrier_on_the_curves_eV": {"HSE06": "not found, as the level stops moving", "DD-r²SCAN": "not found, as the level stops moving", "HISS": "not found, as the level stops moving"}, "Marcus's_barrier_eV": {"r²SCAN": 0.0}, "emitted_light_eV": {"HSE06": 0.87, "DD-r²SCAN": 1.79, "HISS": 1.46, "r²SCAN": 0.76}, "its_width_at_0_K_eV": {"HSE06": 0.6, "DD-r²SCAN": 0.59, "HISS": 0.58}, "absorbed_light_that_frees_the_carrier_eV": {"HSE06": 7.7, "DD-r²SCAN": 9.13, "HISS": 8.84}, "doubts_on_the_cross_section": "An attractive centre often captures much faster through its hydrogen-like states.", "direct_multiphonon_cross_section_at_300_K_cm²": {"r²SCAN": 7e-14}, "in_HSE06": {"coupling_eV_per_u½Å": 0.11, "coupling_taken_at": "Hf_Al–H_i(+1)", "Sommerfeld_factor_at_300_K": 20.0}}, "hole_capture": {"reaction": "Hf_Al–H_i(+1) + h⁺ → Hf_Al–H_i(+2)", "centre": "repulsive", "energy_released_eV": {"HSE06": 5.05, "DD-r²SCAN": 6.11, "HISS": 5.79, "r²SCAN": 4.03}, "barrier_on_the_curves_eV": {"HSE06": 0.05, "DD-r²SCAN": "not found, as the level stops moving", "r²SCAN": 0.0}, "Marcus's_barrier_eV": {"r²SCAN": 0.05}, "emitted_light_eV": {"HSE06": 0.41, "DD-r²SCAN": 1.02, "HISS": 0.61}, "its_width_at_0_K_eV": {"DD-r²SCAN": 0.71}, "absorbed_light_that_frees_the_carrier_eV": {"HSE06": 7.25, "DD-r²SCAN": 8.36, "HISS": 7.98, "r²SCAN": 6.39}, "doubts_on_the_cross_section": "With the coupling at Hf_Al–H_i(+1) instead, HSE06 gives 8.4e-20 cm².", "direct_multiphonon_cross_section_at_300_K_cm²": {"HSE06": 2.3e-18, "HISS": 7.1e-19, "r²SCAN": 7.9e-18}, "its_range_among_the_hybrids_in_decades": 0.5, "in_HSE06": {"coupling_eV_per_u½Å": 0.02, "coupling_taken_at": "Hf_Al–H_i(+2)", "Sommerfeld_factor_at_300_K": 0.0013, "coefficient_at_300_K_cm³_per_s": 1.8e-11, "cross_section_cm²": {"150 K": 2.9e-19, "450 K": 6.1e-18}, "its_activation_energy_near_300_K_eV": 0.07}}, "agreement_between_methods": {"the_level_lies": {"in the gap's upper half": "HSE06, DD-r²SCAN, HISS and r²SCAN"}, "the_electron's_capture_is": {"inverted": "HSE06, DD-r²SCAN, HISS and r²SCAN"}, "the_hole's_capture_is": {"inverted": "HSE06, DD-r²SCAN and HISS", "not inverted": "r²SCAN"}, "range_of_λ_among_the_hybrids_as_percent_of_its_mean": 8}, "atoms_in_HSE06": {"orbital_that_takes_the_carrier": "By Löwdin's projections at x = 0.5 and one k-point, which can make like atoms differ, it has 34% on H1 (mostly s), 22% on Hf1 (mostly d), 17% on O1 (mostly p) and 6% on O2 (mostly p), and 1% on the half of the atoms that is furthest from the defect.", "bonds_and_near_distances_that_change_most_Å_from_+2_to_+1": ["O1–H1 0.980 → 1.945", "Hf1–H1 2.512 → 1.918", "O1–Al1 2.230 → 1.995", "Al5–O2 2.199 → 1.992", "O1–Al4 2.155 → 1.997", "O10–Al3 1.895 → 1.982"], "columns": "atom | place at x = 0, in Å from the defect's middle | move to x = 1, in Å | moments at x = 0 and 1, in μB | Bader charges likewise", "nearest_atoms": ["Hf1 | 0.07 -0.55 1.12 | -0.01 0.04 -0.05 | 0.00 0.19 | 2.73 2.65", "H1 | -0.07 0.55 -1.12 | 0.14 -1.07 0.28 | 0.00 0.34 | 0.59 -0.03", "O1 | -0.69 0.84 -1.83 | 0.01 0.13 -0.01 | 0.00 0.07 | -1.53 -1.69", "O2 | 0.95 0.99 0.19 | 0.13 0.04 0.13 | 0.00 0.04 | -1.58 -1.60", "O3 | 0.88 -2.14 0.28 | 0.02 -0.03 0.04 | 0.00 0.04 | -1.59 -1.60", "O4 | -1.72 -0.40 0.27 | -0.06 -0.01 0.04 | 0.00 0.04 | -1.60 -1.60", "Al1 | 0.06 2.46 -0.49 | 0.00 -0.15 -0.07 | 0.00 0.01 | 2.58 2.59", "O5 | -0.65 -1.86 2.56 | 0.00 0.01 -0.01 | 0.00 0.00 | -1.62 -1.64", "O6 | 1.59 -0.46 2.55 | 0.00 -0.01 0.00 | 0.00 0.00 | -1.63 -1.64", "Al2 | 0.09 -0.64 -2.83 | -0.02 0.12 0.07 | 0.00 0.03 | 2.59 2.59", "O7 | -0.72 0.77 2.55 | 0.00 0.00 0.00 | 0.00 0.00 | -1.64 -1.64", "O8 | 1.68 -0.62 -1.84 | 0.05 0.00 0.00 | 0.00 0.07 | -1.72 -1.69", "Al3 | -2.44 0.85 -0.98 | 0.08 0.02 -0.04 | 0.00 0.01 | 2.59 2.59", "O9 | -0.84 -1.90 -1.84 | -0.01 -0.01 0.00 | 0.00 0.07 | -1.72 -1.69", "Al4 | 0.12 2.27 -3.23 | -0.04 -0.02 0.04 | 0.00 0.00 | 2.59 2.59", "Al5 | 2.56 0.92 1.69 | -0.03 0.00 -0.01 | 0.00 0.00 | 2.58 2.59", "O10 | -3.81 0.89 0.34 | -0.01 0.00 -0.01 | 0.00 0.00 | -1.72 -1.72"]}, "curves_in_HSE06": {"columns": "x | Q in u½Å | the cell's energy in eV above its own minimum, of Hf_Al–H_i(+2) | of Hf_Al–H_i(+1). Brackets mark a point that the curve leaves out, as one charge's electrons are changing their state there or before it, and a dash one that wasn't obtained.", "points": ["-0.65 | -1.49 | 2.104 | –", "-0.38 | -0.87 | 1.238 | –", "-0.22 | -0.52 | 0.558 | (2.736)", "-0.11 | -0.25 | 0.144 | 2.182", "0.00 | 0.00 | 0.000 | 1.809", "0.10 | 0.23 | 0.122 | 1.580", "0.20 | 0.46 | 0.458 | 1.372", "0.30 | 0.69 | 0.945 | 1.119", "0.40 | 0.92 | 1.516 | 0.835", "0.50 | 1.15 | 2.107 | 0.566", "0.60 | 1.38 | 2.672 | 0.345", "0.70 | 1.61 | 3.180 | 0.184", "0.80 | 1.85 | 3.612 | 0.078", "0.90 | 2.08 | 3.964 | 0.019", "1.00 | 2.31 | 4.236 | 0.000", "1.27 | 2.93 | 4.646 | 0.140", "1.54 | 3.55 | 4.784 | 0.624", "1.77 | 4.09 | 4.891 | 1.452", "1.99 | 4.59 | (5.185) | 2.631"]}, "host_crystal": {"primitive_cell_Å": ["-4.7596 0.0000 0.0000", "2.3798 -4.1219 0.0000", "-2.3798 1.3740 4.3321"], "supercell_matrix": [[-2, -3, -1], [0, 2, -1], [3, 0, -1]], "nearest_image_Å": 12.7, "means_over_directions_in_r²SCAN": {"optical_permittivity": 3.1, "static_permittivity": 10.1, "mean_longitudinal_optical_phonon_meV": 108}, "masses_of_one_band_and_valley_in_HSE06": {"electron": {"density_of_states": 0.38, "harmonic_mean": 0.38}, "hole": {"density_of_states": 2.1, "harmonic_mean": 0.9}}}, "notes_on_the_results": {"notes_with_values_in_HSE06_unless_they_name_another_method": ["This Hf_Al–H_i(+2) lies 0.37 eV above the lowest that was found at that charge, and so is metastable. The level between the two charges' lowest states is at 5.41 eV from the valence band's edge.", "Hf_Al–H_i(+1) is never the lowest charge (a negative U), by at least 1.12 eV: +2 and 0 are equal at 4.29 eV from the valence band's edge.", "In the search for starts this pair at +2 lay above its separated parts at every Fermi level, so there it isn't bound, and would last only while they can't move.", "In HSE06, DD-r²SCAN and HISS the level stops moving along the line before it reaches the conduction band. An excited state, which an extended curve may follow, or other motions could still take it there, so this doesn't show that electrons are captured slowly.", "In HSE06, DD-r²SCAN, HISS and r²SCAN an atom moves by over 0.6 Å, so one straight vibration describes the change only roughly.", "In DD-r²SCAN the level stops moving along the line before it reaches the valence band. An excited state, which an extended curve may follow, or other motions could still take it there, so this doesn't show that holes are captured slowly.", "In DD-r²SCAN and HISS the carrier moves to other atoms on the way to the conduction band, and the curves follow it. Its first orbital might still reach the band."]}, "run_times": ["HSE06 relaxation and search for lower electronic states in our DFT code, 4 runs (191 atoms): 24 to 30 s each on one H100.", "HSE06 in our DFT code: both charges' relaxations, the points of both curves, and the searches for lower electronic states (191 atoms): 233 s on one H100.", "HSE06 relaxation of the perfect supercell, and band edges in the primitive cell, in our DFT code (190 atoms): 22 s on one H200.", "HSE06 electron–phonon couplings with the band edges in our DFT code (191 atoms): 109 s on one H100.", "DD-r²SCAN in our DFT code: both charges' relaxations, the points of both curves, and the searches for lower electronic states (191 atoms): 280 s on one H100.", "DD-r²SCAN relaxation of the perfect supercell, and band edges in the primitive cell, in our DFT code (190 atoms): 14 s on one H200.", "HISS in our DFT code: both charges' relaxations, the points of both curves, and the searches for lower electronic states (191 atoms): 357 s on one H100.", "HISS relaxation of the perfect supercell, and band edges in the primitive cell, in our DFT code (190 atoms): 28 s on one H200.", "r²SCAN in our DFT code: both charges' relaxations, the points of both curves, and the searches for lower electronic states (191 atoms): 874 s on 32 vCPUs (AMD EPYC 9755).", "r²SCAN relaxation of the perfect supercell, and band edges in the primitive cell, in our DFT code (190 atoms): 12 s on 32 vCPUs (AMD EPYC)."]}